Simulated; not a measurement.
{"formula": "Ba3Hf2O7", "space_group": "I4/mmm", "property": "infrared spectrum", "method": {"name": "r²SCAN, from the harmonic vibrations at Γ and the Born charges", "program": "dft", "known_error": "In our tests of r²SCAN on 200 measured infrared and Raman lines of 41 crystals, half of the frequencies were within 1.6% and nine in ten within 7%, soft ones worst, but no intensity was compared with a measurement."}, "notes": ["By symmetry, the optical modes are 4A1g + B1g + 5Eg, seen in Raman spectra alone; 5A2u + 6Eu, seen in infrared spectra alone; and B2u, seen in neither.", "The lines are at their harmonic, transverse frequencies. Stability away from Γ wasn't calculated. Only some are described one by one, mostly the strongest. Intensities are areas, averaged over directions and for a mole of the formula as it's written. A relative one has the largest as 100, and is null where symmetry forbids the line. Brackets give the direction of the field that is absorbed. Only the main shares of the kinetic energy are given. A line with no motion named may still stretch bonds.", "The values leave out spin–orbit coupling.", "The remaining notes are on the crystal's structure and ground state.", "The gap in r²SCAN is typically 20 to 30% too narrow, by our tests."], "caution": "Some of these results are doubtful; see the notes after them.", "values": {"infrared_active_lines": 11, "strongest_line_cm-1": 267, "its_intensity_km_per_mol": 2782, "total_intensity_km_per_mol": 12533, "highest_polar_longitudinal_frequency_cm-1": 685, "lines": [{"frequency_cm-1": 64, "symmetry": "Eg", "relative_intensity": null, "raman_active": true, "kinetic_energy": "Ba 56%, Hf 38%"}, {"frequency_cm-1": 108, "symmetry": "Eu (⊥ c)", "relative_intensity": 38, "raman_active": false, "kinetic_energy": "Ba 53%, Hf 26%, O 22%"}, {"frequency_cm-1": 126, "symmetry": "A2u (∥ c)", "relative_intensity": 10, "raman_active": false, "kinetic_energy": "Ba 59%, Hf 30%"}, {"frequency_cm-1": 139, "symmetry": "A2u (∥ c)", "relative_intensity": 3, "raman_active": false, "kinetic_energy": "Ba 92%"}, {"frequency_cm-1": 177, "symmetry": "Eu (⊥ c)", "relative_intensity": 90, "raman_active": false, "kinetic_energy": "O 76%, Hf 22%"}, {"frequency_cm-1": 218, "symmetry": "Eu (⊥ c)", "relative_intensity": 82, "raman_active": false, "kinetic_energy": "O 90%"}, {"frequency_cm-1": 267, "symmetry": "A2u (∥ c)", "relative_intensity": 100, "raman_active": false, "kinetic_energy": "O 74%, Hf 26%"}, {"frequency_cm-1": 463, "symmetry": "A2u (∥ c)", "relative_intensity": 34, "raman_active": false, "kinetic_energy": "O 99%", "motion": "stretches Hf–O"}, {"frequency_cm-1": 525, "symmetry": "Eu (⊥ c)", "relative_intensity": 89, "raman_active": false, "kinetic_energy": "O 99%", "motion": "stretches Hf–O"}, {"frequency_cm-1": 673, "symmetry": "A2u (∥ c)", "relative_intensity": 2, "raman_active": false, "kinetic_energy": "O 99%", "motion": "stretches Hf–O"}], "all_absorbing_lines_cm-1": [80, 108, 126, 139, 177, 218, 257, 267, 463, 525, 673], "their_relative_intensities": [0, 38, 10, 3, 90, 82, 2, 100, 34, 89, 2]}, "structure": {"cell": {"a": 4.174, "c": 21.812}, "sites": [["Ba", "2a", 0, 0, 0], ["Ba", "4e", 0, 0, 0.1861], ["Hf", "4e", 0, 0, 0.4032], ["O", "2b", 0, 0, 0.5], ["O", "4e", 0, 0, 0.3078], ["O", "8g", 0, 0.5, 0.0958]], "relaxed_in": "r²SCAN", "starting_structure": "a calculated one from the Materials Project"}, "ground_state": {"method": "r²SCAN", "program": "dft", "energy_above_hull_meV_per_atom": 0, "magnetic_order": "none"}, "notes_on_the_results": {"notes": ["The second strongest line, at 177 cm⁻¹, is 90% as strong as the strongest, so a small error could make them change places.", "The Born charges, as means over directions and each element's atoms, are 2.70 for Ba, 5.54 for Hf and −2.74 for O."]}, "run_times": {"this_property": ["r²SCAN DFPT Γ-point phonons, permittivity and Born charges with their ground state (12 atoms, 64 k-points, 128-point k-mesh for the field's response in a reduced basis): 2.6 min on 16 vCPUs (AMD EPYC)."]}}